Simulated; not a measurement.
{"formula": "LiPtH2F8", "space_group": "P-1", "property": "relaxed structure and formation energy", "method": {"name": "r²SCAN+rVV10", "program": "our DFT code", "known_error": "On molecular and organic crystals with hydrogen in our tests, none with a Hubbard U, it put 14 formation energies 0.1 eV per atom below their measured enthalpies, and made volumes 5% too small, on average. Its competing phases and elements may have used any of our builds. Put on one zero, their energies agreed within 0.13 meV per atom in nine of ten, but about one magnetic run in fifty ended in another state."}, "notes": ["A learned potential took the relaxation's first steps, and DFT finished it. No distortion of lower symmetry was looked for, except any that an order of spins or orbitals brings, so the crystal may be unstable against one.", "The values with spin–orbit coupling rest on a further run, with no atom moved and the spins started along c. All the others leave it out. In our tests on six compounds, our DFT code and VASP differed by 0.01 eV per atom on average in the coupling's effect on the formation energy.", "The hull is built from a list of measured and predicted phases of these elements, in the same method. Most of those were relaxed by a learned potential and then loosely by DFT, which in a few left the potential's cell as it was.", "In our tests the cohesive energies of 22 transition metals missed by 0.4 eV per atom on average, and a compound carries its elements' errors in proportion.", "A label such as F1 counts that element's sites, in the structure's order.", "Through its 6 F, Li shares edges with 2 Pt. Through its 6 F, Pt shares edges with 2 Li.", "The formation energy is relative to bcc Li, fcc Pt, H₂ molecules and F₂ molecules.", "Our list of phases has no other structure of this formula, so none was compared.", "Without a U, the gap in r²SCAN+rVV10 of a compound with moments on an open d shell can be several times too narrow.", "The magnetic orders were compared without spin–orbit coupling, which is strong on Pt, and can change which is lowest.", "r²SCAN+rVV10 can choose the wrong magnetic order, or give one to a crystal that really has none."], "caution": "Some of these results are doubtful; see the notes after them.", "values": {"formation_energy_eV_per_atom": -1.801, "energy_above_hull_meV_per_atom": 27, "cohesive_energy_eV_per_atom": 3.43, "band_gap_eV": 0.39, "gap_is_direct": false, "least_direct_gap_eV": 0.41, "density_g_per_cm3": 4.54, "volume_Å3_per_atom": 10.86, "magnetic_order": "ferromagnetic", "kind_of_order_is_decided_in_this_method": false, "net_moment_μB_per_formula_unit": 1.0, "formation_energy_with_spin_orbit_eV_per_atom": -1.82, "band_gap_with_spin_orbit_eV": 0.32, "dimensions_of_bonding": 1, "is_polar": false, "nearest_neighbours_Å": {"H–F": 0.95, "Pt–F": 1.87, "Li–F": 1.93}, "neighbours": {"Li": "6 F (2 at 1.93, 2 at 2.01 and 2 at 2.11 Å) [LiF₆ octahedron, angles 76 to 104°]", "Pt": "6 F (2 at 1.87, 2 at 1.89 and 2 at 1.94 Å) [PtF₆ octahedron, angles 83 to 97°]", "H": "1 F at 0.95 Å, facing 1 F at 1.61 Å (F–H···F 164°)", "F1": "1 H at 1.61 Å (bonded to another atom), 1 Pt at 1.94 Å and 1 Li at 2.11 Å", "F2": "1 Pt at 1.89 Å and 1 Li at 2.01 Å", "F3": "1 Pt at 1.87 Å", "F4": "1 H at 0.95 Å and 1 Li at 1.93 Å"}, "shortest_distances_of_other_pairs_Å": {"Li–Pt": 3.04}, "lowest_mixture_of_other_formulas": [{"formula": "LiPtF6", "space_group": "R-3", "share_of_atoms": 0.667, "formation_energy_eV_per_atom": -1.904, "structure_is_from": "the Materials Project"}, {"formula": "HF", "space_group": "Cmc2_1", "share_of_atoms": 0.333, "formation_energy_eV_per_atom": -1.678, "structure_is_from": "our own calculations"}], "energy_above_that_mixture_meV_per_atom": 27}, "structure": {"cell": {"a": 4.498, "b": 4.806, "c": 6.087, "alpha": 81.93, "beta": 89.05, "gamma": 89.45}, "sites": [["Li", "1a", 0, 0, 0], ["Pt", "1b", 0, 0, 0.5], ["H", "2i", 0.2541, 0.4924, 0.8543], ["F", "2i", 0.2277, 0.8187, 0.7484], ["F", "2i", 0.228, 0.8603, 0.2757], ["F", "2i", 0.2429, 0.317, 0.4787], ["F", "2i", 0.2597, 0.3221, 0.9544]], "relaxed_in": "r²SCAN+rVV10", "before_relaxation": {"source": "a calculated one from the Alexandria database", "space_group": "P-1", "cell": {"a": 4.725, "b": 4.962, "c": 6.31, "alpha": 79.92, "beta": 89.43, "gamma": 87.59}, "sites": [["Li", "1a", 0, 0, 0], ["Pt", "1b", 0, 0, 0.5], ["H", "2i", 0.24, 0.4907, 0.8496], ["F", "2i", 0.219, 0.8077, 0.7489], ["F", "2i", 0.2189, 0.8553, 0.2827], ["F", "2i", 0.2401, 0.3028, 0.4747], ["F", "2i", 0.2522, 0.3146, 0.9438]]}}, "notes_on_the_results": {"notes": ["The strongest bonds, judged by their lengths, form chains, and the shortest contact between those is H–F at 1.61 Å. Between atoms other than H it is F–F at 2.54 Å.", "The magnetic order is undecided, since the lowest states are too close to rank with confidence.", "The band gap is indirect, from a point near k = (0.38, 0.19, −0.1) to the zone-boundary point k = (0.5, 0, 0.5). Both edges of the gap belong to the minority spin. The least direct gap within one spin lies at the zone-boundary point k = (0.5, 0, 0.5). Here k is in the reciprocal axes of the conventional cell.", "Spin–orbit coupling changes the gap by at most a third, and on average narrows the direct gaps by under a third of the least one, so the bands are taken not to be inverted by it."]}, "run_times": {"relaxation_and_ground_state": ["The learned potential PET-MAD, first guess at the structure, which DFT may not use (12 atoms): 15 s on 4 vCPUs (Intel Xeon).", "Our DFT code, r²SCAN+rVV10 single point, 15 runs (spin-polarised): from 4 s (12 atoms, 72 k-points) to 16 s (12 atoms, 384 k-points) on 16 vCPUs, summing to 92 s.", "Our DFT code, r²SCAN+rVV10 single point (12 atoms, 80 k-points, light settings): 8 s on 4 vCPUs (Intel Xeon).", "Our DFT code, r²SCAN+rVV10 relaxation, 4 runs (spin-polarised): from 14 s (12 atoms, 144 k-points, 11 steps) to 24 s (24 atoms, 160 k-points, 2 steps) on 16 vCPUs, summing to 76 s.", "Our DFT code, r²SCAN+rVV10 single point with band energies, 3 runs (12 atoms, spin-polarised): from 10 s (80 k-points, bands at 19 k-points) to 24 s (320 k-points, bands at 493 k-points) on 16 vCPUs (Intel Xeon), summing to 48 s.", "Our DFT code, r²SCAN+rVV10+SOC single point with band energies, 2 runs (12 atoms, 80 k-points): 12 s (bands at 19 k-points) and 12 s (with a search for the band edges over many further k-points) on 16 vCPUs (Intel Xeon).", "Together these used 66 vCPU-minutes."]}}